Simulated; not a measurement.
{"material": "amorphous B₆₇Si₂₃La₁₀ oxide", "family": "silicate glasses and oxynitrides", "design": {"base": "B", "second": "Si", "second_percent": 23, "third": "La", "third_percent": 10, "fourth": null, "fourth_percent": 0, "nitrogen": 0}, "nominal_atomic_percent": {"B": 25.62, "La": 3.82, "O": 61.76, "Si": 8.8}, "method": "One cell of this glass, which learned potentials quenched from the melt and DFT then relaxed. One cell's values scatter about the glass's. Springs kept the hot anions from pairing. So fast a quench leaves more disorder than a real glass has, and the composition may really crystallise or unmix. VASP then calculated the cells in r²SCAN+rVV10 at one k-point, without spin. A cell counts as relaxed if no force is over 0.15 eV/Å. A learned potential proposes how the ions follow a strain or a field, and directions in which it slides are pinned. That can leave one cell's modulus a fifth too high. The moduli are Voigt's averages, an upper bound. Neighbours are counted within 1.32 times the cation's usual distance to its three nearest anions, and their means are over the cations. The mean bond length averages each kind of bond's median. The formation energy is from the elements' crystals and molecules, whose runs had their own cutoff and k-meshes, with no correction. The electrons' responses are plain r²SCAN's. The spectrum is of independent electrons on a finer mesh, with the empty bands raised by HSE06's shift. Tauc's line is fitted where α is 30,000 to 200,000 per cm, and no gap is given where it ends well below the cells' lowest transitions. The index is at 633 nm, from ε∞ in a finite field, with that spectrum's dispersion.", "check_against_measurements": {"summary": "Against measurements on dense films and bulk glasses of oxides and oxynitrides, this method's mean error, and its root-mean-square error in a change, were: density 1% low and 5% (45 cases); Young's modulus 18% low and 21% (29 cases); index 1% high and 3% (34 cases); dielectric constant κ 3% low and 37% (76 cases); Tauc gap 13% low and 23% (31 cases, and 1 with no value). Over amorphous materials of all sorts, they were 1% high and 2% for 50 bond lengths, and 1% high and 13% for 53 coordination numbers. No formation energy or thermal conductivity was compared.", "properties": {"density": {"bar": "met", "least_change_taken_as_resolved": "12%"}, "Young's modulus": {"bar": "missed, with an error in a change of 21% (23% among films), against a bar of 11% and 64% for predicting no change", "least_change_taken_as_resolved": "26%"}, "refractive index": {"bar": "missed, with an error in a change of 4.1% among films, against a bar of 3.5% and 19% for predicting no change", "least_change_taken_as_resolved": "7%"}, "dielectric constant κ": {"bar": "missed, with an error in a change of 37% (45% among films), against a bar of 15% and 90% for predicting no change", "least_change_taken_as_resolved": "57%"}, "Tauc gap": {"bar": "missed, with an error in a change of 23%, against a bar of 9% and 39% for predicting no change", "least_change_taken_as_resolved": "26%"}, "mean bond length": {"bar": "missed, with an error in a change of 2.7% among films, against a bar of 2% and 22% for predicting no change", "least_change_taken_as_resolved": "4%"}, "mean coordination number": {"bar": "missed, with an error in a change of 13% (15% among films), against a bar of 10% and 69% for predicting no change", "least_change_taken_as_resolved": "17%"}}}, "atoms_in_the_cell": {"B": 26, "La": 4, "O": 63, "Si": 9}, "density_g_per_cm3": 2.744, "mean_coordination": 3.744, "mean_bond_length_angstrom": 1.675, "formation_energy_ev_per_atom": -2.764, "static_dielectric_constant": 5.876, "refractive_index": 1.573, "tauc_gap_ev": 6.51, "electronic_dielectric_constant": 2.444, "hse06_gap_between_levels_at_gamma_ev": 6.442, "failures": ["It gave no elastic constants. They came out unstable, which this method's noise can cause."], "structure_from_the_learned_potential": {"cubic_cell_side_angstrom": 10.828, "positions_angstrom": {"B": [[5.302, 5.66, 9.884], [4.974, 6.753, 1.209], [0.439, 3.554, 2.864], [3.955, 1.54, 1.88], [8.426, 3.132, 0.434], [2.875, 3.083, 7.275], [10.018, 3.911, 4.734], [2.095, 8.29, 3.861], [5.376, 9.986, 4.257], [4.237, 4.987, 7.747], [10.69, 1.508, 5.166], [7.996, 1.764, 2.447], [2.396, 9.233, 9.703], [6.864, 9.537, 9.266], [3.113, 9.87, 5.372], [3.628, 8.87, 7.561], [0.175, 6.279, 0.851], [0.986, 4.869, 9.996], [3.791, 4.296, 5.457], [8.979, 10.328, 9.621], [10.486, 6.753, 9.32], [5.991, 0.051, 7.509], [0.523, 10.619, 9.864], [3.984, 0.985, 4.147], [9.455, 8.417, 3.94], [0.812, 1.163, 2.775]], "La": [[3.304, 4.338, 1.933], [5.095, 6.771, 4.503], [8.042, 6.342, 1.488], [9.138, 6.354, 6.612]], "O": [[8.13, 1.973, 6.864], [4.479, 5.987, 0.102], [4.265, 6.527, 2.333], [3.765, 1.996, 3.214], [3.21, 9.898, 6.819], [0.493, 5.653, 9.011], [4.373, 9.21, 4.725], [1.24, 0.133, 1.981], [6.265, 3.329, 5.442], [8.528, 5.068, 8.334], [10.001, 3.584, 3.311], [1.175, 0.989, 9.968], [1.04, 2.454, 2.297], [10.098, 10.462, 10.368], [7.884, 9.707, 10.161], [8.944, 9.415, 4.751], [6.369, 3.584, 8.032], [8.925, 10.783, 8.32], [2.627, 9.33, 0.214], [3.154, 3.188, 5.938], [8.64, 4.169, 5.164], [10.616, 6.453, 2.143], [4.108, 2.456, 0.942], [1.22, 4.669, 3.025], [2.002, 2.169, 7.73], [10.319, 0.664, 6.187], [6.56, 5.185, 10.139], [10.227, 6.908, 10.723], [7.949, 2.955, 9.983], [4.3, 5.241, 6.392], [8.456, 1.976, 1.199], [1.264, 3.56, 9.891], [1.85, 6.923, 3.892], [6.871, 5.317, 3.591], [6.12, 7.425, 1.124], [3.453, 3.958, 8.174], [3.867, 0.16, 1.717], [6.917, 7.276, 6.173], [4.866, 5.801, 8.608], [3.338, 8.689, 8.889], [1.162, 9.585, 9.24], [10.306, 2.207, 8.391], [7.385, 2.721, 3.189], [10.667, 2.841, 5.441], [1.191, 5.434, 0.443], [3.943, 4.665, 4.196], [0.176, 0.92, 3.951], [5.293, 0.505, 4.163], [2.505, 8.798, 2.662], [6.111, 10.625, 8.858], [6.461, 9.301, 3.732], [5.628, 1.277, 7.042], [10.235, 7.427, 4.352], [6.701, 8.308, 8.679], [6.299, 9.868, 6.629], [10.718, 5.207, 4.985], [2.044, 8.976, 5.01], [8.088, 0.468, 2.93], [9.989, 7.511, 8.382], [2.995, 0.374, 4.805], [8.813, 4.345, 0.856], [8.777, 8.564, 2.687], [4.567, 7.959, 7.047]], "Si": [[0.451, 6.116, 3.704], [6.162, 8.301, 7.137], [2.548, 10.054, 1.657], [6.62, 2.54, 6.823], [7.967, 9.829, 3.476], [7.293, 3.902, 4.281], [7.443, 4.213, 9.09], [0.977, 2.245, 8.982], [9.44, 1.219, 7.432]]}}, "structure_relaxed_by_dft": {"cubic_cell_side_angstrom": 10.828, "positions_angstrom": {"B": [[5.315, 5.68, 9.86], [4.936, 6.738, 1.209], [0.438, 3.551, 2.858], [3.995, 1.505, 1.907], [8.46, 3.162, 0.451], [2.883, 3.072, 7.261], [10.007, 3.897, 4.737], [2.063, 8.3, 3.877], [5.369, 10.017, 4.289], [4.241, 4.993, 7.723], [10.696, 1.484, 5.147], [8.016, 1.795, 2.464], [2.435, 9.202, 9.731], [6.817, 9.545, 9.274], [3.084, 9.901, 5.375], [3.621, 8.856, 7.547], [0.204, 6.271, 0.867], [0.979, 4.857, 9.985], [3.799, 4.292, 5.433], [8.962, 10.309, 9.616], [10.504, 6.781, 9.333], [5.954, 0.057, 7.51], [0.519, 10.58, 9.883], [3.993, 1.025, 4.194], [9.451, 8.424, 3.953], [0.843, 1.162, 2.745]], "La": [[3.295, 4.278, 1.922], [5.075, 6.786, 4.459], [8.064, 6.419, 1.389], [9.162, 6.38, 6.612]], "O": [[8.107, 1.932, 6.841], [4.481, 5.997, 0.073], [4.194, 6.497, 2.31], [3.796, 2.012, 3.226], [3.192, 9.896, 6.824], [0.516, 5.684, 9.013], [4.341, 9.235, 4.702], [1.295, 0.147, 1.942], [6.254, 3.338, 5.439], [8.558, 5.062, 8.319], [10.0, 3.569, 3.306], [1.178, 0.953, 9.924], [1.049, 2.462, 2.271], [10.08, 10.444, 10.364], [7.851, 9.712, 10.161], [8.942, 9.421, 4.774], [6.388, 3.581, 8.028], [8.919, 10.739, 8.303], [2.736, 9.341, 0.221], [3.164, 3.179, 5.918], [8.631, 4.172, 5.155], [10.648, 6.468, 2.157], [4.122, 2.395, 0.937], [1.224, 4.663, 3.04], [1.998, 2.165, 7.715], [10.306, 0.628, 6.157], [6.581, 5.211, 10.122], [10.263, 6.925, 10.743], [7.97, 2.977, 9.999], [4.297, 5.247, 6.365], [8.507, 2.004, 1.223], [1.214, 3.543, 9.859], [1.841, 6.927, 3.952], [6.854, 5.345, 3.589], [6.087, 7.42, 1.182], [3.466, 3.953, 8.159], [3.923, 0.114, 1.819], [6.927, 7.273, 6.169], [4.881, 5.803, 8.581], [3.349, 8.662, 8.879], [1.165, 9.509, 9.332], [10.287, 2.166, 8.361], [7.36, 2.753, 3.17], [10.642, 2.816, 5.44], [1.193, 5.394, 0.452], [3.95, 4.66, 4.168], [0.22, 0.91, 3.931], [5.303, 0.544, 4.253], [2.458, 8.765, 2.654], [6.067, 10.633, 8.862], [6.458, 9.339, 3.751], [5.596, 1.287, 7.04], [10.215, 7.414, 4.349], [6.647, 8.311, 8.686], [6.279, 9.866, 6.633], [10.714, 5.195, 4.993], [2.003, 9.023, 5.002], [8.119, 0.51, 2.983], [9.967, 7.534, 8.411], [2.984, 0.414, 4.827], [8.834, 4.387, 0.866], [8.775, 8.597, 2.693], [4.553, 7.947, 7.006]], "Si": [[0.457, 6.108, 3.719], [6.147, 8.288, 7.127], [2.592, 10.031, 1.671], [6.608, 2.533, 6.814], [7.97, 9.861, 3.5], [7.274, 3.926, 4.276], [7.463, 4.218, 9.08], [0.958, 2.219, 8.953], [9.419, 1.176, 7.405]]}}, "run_times": ["melt and quench on the learned potential PET-MAD-S 1.6 (with VASP's single points, to correct its pressure), 6 runs (102 atoms): 6,392 to 7,570 s each on 4 vCPUs (AMD EPYC).", "r²SCAN+rVV10 relaxation in VASP, 6 runs (102 atoms): 527 to 1,559 s each on 16 vCPUs (AMD EPYC).", "r²SCAN response to a field in VASP, 4 runs (102 atoms): 1,150 to 2,785 s each on 16 vCPUs (AMD EPYC, Intel Xeon).", "r²SCAN+rVV10 force constants in VASP, 4 runs (102 atoms): 603 to 876 s each on 16 vCPUs (AMD EPYC).", "r²SCAN+rVV10 elastic constants in VASP, 5 runs (102 atoms): 820 to 1,484 s each on 16 vCPUs (AMD EPYC, Intel Xeon).", "HSE06 levels in VASP, 4 runs (102 atoms): 175 to 253 s each on 16 vCPUs (AMD EPYC).", "r²SCAN optical spectrum in VASP, 4 runs (102 atoms): 519 to 859 s each on 16 vCPUs (AMD EPYC, Intel Xeon).", "r²SCAN+rVV10 elastic constants in VASP, with no result: 474 s on 16 vCPUs (AMD EPYC)."]}